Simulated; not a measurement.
{"formula": "SrAu10Sn", "space_group": "Pmmm", "property": "optical response and colour of a metal", "method": {"name": "r²SCAN", "program": "dft", "known_error": "In our tests on 21 metals, its reflectance near 633 nm missed the measured one by 4 percentage points in the median, but by 19 to 28 in copper, TiN and AuAl₂, and in an earlier test by 38 in VN."}, "notes": ["The spectrum is that of independent particles, without local fields or spin–orbit coupling. The free electrons' damping isn't calculated, but taken as 0.1 eV. The transitions between bands are smeared by 0.1 eV, and their lifetimes, which would smooth peaks and dips, are left out.", "A reflectance is a flat surface's at normal incidence, and the colour is that of its mirror reflection in daylight. They and ε are means over polarisations. The film is free-standing and has that mean ε, and the sunlight is AM1.5G. The sphere is far smaller than the wavelength, and a value for a range is a mean over photon energy.", "r²SCAN puts the filled d bands of Au too high, so any transitions from them begin too low, in a true metal by some tenths of an eV.", "The lowest plasmon is taken as the first energy at which ε₁ rises through zero with an ε₂ under 2, or under 5 if that zero is sharp."], "values": {"unscreened_plasma_energy_of_free_electrons_eV": 4.71, "least_unscreened_plasma_energy_over_polarisations_eV": 4.23, "polarisation_of_plasmon_and_onset": "along a", "lowest_plasmon_eV": null, "interband_onset_eV": null, "reflectance_percent": {"450 nm": 51, "550 nm": 55, "633 nm": 64, "650 nm": 66}, "permittivity_at_633_nm": {"ε1": -8.6, "ε2": 12}, "interband_ε2": {"0.5 eV": 78, "0.75 eV": 57, "1 eV": 44, "1.25 eV": 32, "1.5 eV": 20, "2 eV": 12, "3 eV": 9.4, "5 eV": 5.0}, "plasmonic_quality_−ε1/ε2_at_633_nm": 0.7, "colour_CIELAB": {"L*": 80, "a*": 4, "b*": 6, "C*": 7}, "sunlight_absorbed_by_an_opaque_piece_percent": 34, "daylight_through_a_10_nm_film_percent": 34, "width_of_hyperbolic_range_eV": 0.0, "absorption_of_a_small_sphere_in_water_um2_per_um3": {"400 to 700 nm": 24, "700 to 1350 nm": 4.2}, "mean_interband_ε2_from_800_to_2500_nm": 44}, "structure": {"cell": {"a": 4.64, "b": 5.63, "c": 9.643}, "sites": [["Sr", "1a", 0, 0, 0], ["Au", "1d", 0.5, 0, 0.5], ["Au", "1f", 0.5, 0.5, 0], ["Au", "2q", 0, 0, 0.3405], ["Au", "2r", 0, 0.5, 0.185], ["Au", "4v", 0.5, 0.2445, 0.2441], ["Sn", "1g", 0, 0.5, 0.5]], "relaxed_in": "r²SCAN", "starting_structure": "a calculated one from the Alexandria database"}, "ground_state": {"method": "r²SCAN", "program": "dft", "energy_above_hull_meV_per_atom": 60, "magnetic_order": "none"}, "notes_on_the_results": {"notes": ["The free electrons' plasma energy is 4.71 eV (5.4 along a, 4.5 along b and 4.2 along c). The plasmon is given for light polarised along a, where the crystal conducts best. That polarisation's ε₁ first rises through zero at 6.20 eV, but with an ε₂ of 3.3 that is too damped to count as a plasmon. With such a loss a zero counts only if its width is under a fifth of its energy, and this one's width is 4.19 eV. That polarisation has no plasmon up to 22 eV.", "For light polarised along a, the ε₂ of the transitions between bands is already over 1 at 0.3 eV, the lowest energy that is looked at, so no onset is given.", "At 633 nm, by axis, ε is −11 + 9.4i along a, −8.5 + 14i along b and −6.6 + 14i along c. Depending on the polarisation, it reflects 70% along a, 63% along b and 59% along c, a contrast of 11 points.", "The absorption of a small sphere of it in water has no strong, clear peak between 0.5 and 5 eV, but rises to 86 μm² per μm³ by 5 eV. The sphere's plasmon needs ε₁ near −3.5 and a small ε₂.", "From 6.21 eV to 7.07 eV, ε₁ is negative for one polarisation and positive for another. But to count as hyperbolic it has to be larger in size than ε₂ in both, and no such range is 0.05 eV wide. Within that stretch it comes nearest at 6.79 eV, where ε is 0.36 + 3.5i along a, −0.04 + 3.4i along b and −0.35 + 3.4i along c."]}, "run_times": {"this_property": ["r²SCAN single point with independent-particle optics (12 atoms, 252 k-points, 126-point k-mesh for the optics, 187 bands, k·p interpolation between the k-points): 84 s on 4 vCPUs (AMD EPYC)."]}}